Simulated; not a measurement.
{"formula": "Na2PuBr2Cl4", "space_group": "C2/m", "property": "magnetic ordering temperature, exchange couplings and magnons", "method": {"name": "r²SCAN+U (U = 1 eV on Pu) fit to collinear orders' energies, with a classical Monte Carlo", "program": "The DFT code and UppASD 6.0.2", "known_error": "Our tests had too few crystals with such spins to give its error."}, "notes": ["These values belong to the calculated collinear order, which may well not be the real one, and another order would have others.", "The couplings are from the energies of collinear orders, with the relaxed crystal held. 14 runs were made, in cells of up to 36 atoms. The k-meshes have 10 to 24 points.", "The Curie–Weiss temperature is much rougher than an ordering temperature, and can have the wrong sign where couplings compete.", "With the same couplings, quantum spins S would have mean-field and Curie–Weiss temperatures (S + 1)/S times as large as these classical ones.", "With a U the couplings and magnons may still be too strong. Classical spins order too low, which can hide that in the temperature.", "The remaining notes are on the crystal's structure and ground state.", "r²SCAN+U can choose the wrong magnetic order, or give one to a crystal that really has none."], "caution": "Some of these results are doubtful; see the notes after them.", "values": {"curie_temperature_K": null}, "structure": {"cell": {"a": 12.325, "b": 7.49, "c": 6.783, "beta": 119.12}, "sites": [["Na", "4i", 0.252, 0, 0.6502], ["Pu", "2a", 0, 0, 0], ["Br", "4i", 0.2396, 0, 0.0698], ["Cl", "8j", 0.0779, 0.2384, 0.3228]], "relaxed_in": "r²SCAN+U (U = 1 eV on Pu)", "starting_structure": "a calculated one, made by putting other elements into a structure from the Materials Project or the Crystallography Open Database and relaxing it with the learned potential PET-OMat"}, "ground_state": {"method": "r²SCAN+U", "program": "dft", "energy_above_hull_meV_per_atom": 36, "magnetic_order": "ferromagnetic", "kind_of_order_is_decided_in_this_method": false}, "notes_on_the_results": {"notes": ["Because of the f moments of Pu, none of the figures below is given as a value.", "They are fitted to E = −Σ J e·e over pairs of unit vectors, so a positive J favours parallel spins. There are 4 couplings, out to 7.6 Å, which take in those of longer bonds. The fit misses the energies by 0.00 meV per spin, where those energies span 0.40 meV per spin. The spins are Pu 4.0 μB, by the orders' net moments. Spin–orbit coupling is left out, and the functional describes the f moments of Pu badly, so what follows may be far from the truth.", "The chief couplings in meV, each with the first atom's number of such neighbours: Pu–Pu +0.01 (2 at 6.78 Å), +0.02 (4 at 7.21 Å), −0.06 (2 at 7.49 Å), +0.08 (4 at 7.57 Å).", "All of one atom's couplings add up to: Pu +0.30 meV.", "Cooled in UppASD, the model ends in a spiral with a period of about 37 Å, under 0.01 meV per spin below this order. That gain is 3.0% of the cooled state's energy. In that state the Pu–Pu pairs at 7.49 Å that are parallel in this order have a mean cosine of +0.31, and the Pu–Pu pairs at 7.57 Å that are parallel in this order have a mean cosine of +0.81. The gain is under twice what the fit misses its own energies by, so it doesn't show which state is really lower.", "In a classical Monte Carlo (UppASD) the cooled state orders at 0.70 K, against 1.2 K in mean field. That state isn't the collinear order that was calculated. The Curie–Weiss temperature is +1.2 K for these classical spins.", "The remaining notes are on the crystal's structure and ground state.", "The ground state's moments on plutonium are the spins alone, without the orbital moments that spin–orbit coupling brings. The real moments on plutonium, and their order, may be quite different, or they may vanish.", "The magnetic order is undecided, since the lowest states are too close to rank with confidence.", "The gap depends on the order: in r²SCAN+U and on the same k-points, another state, with opposed spins and no net moment, has a gap that is 0.10 eV wider."]}, "run_times": {"this_property": ["r²SCAN+U single point, 8 runs (spin-polarised): from 13 s (18 atoms, 24 k-points) to 96 s (36 atoms, 10 k-points) on 16 vCPUs, summing to 7.9 min.", "r²SCAN+U single point, 6 runs (18 atoms, spin-polarised): from 56 s (18 k-points) to 2.1 min (24 k-points) on 4 vCPUs (Intel Xeon), summing to 8.9 min.", "UppASD, classical Heisenberg Monte Carlo temperature scan with the model's ground state (1 spin and 6 couplings per cell, supercells of some thousands of spins): 30 s on 16 vCPUs (Intel Xeon).", "Together these used 2.8 vCPU-hours."]}}